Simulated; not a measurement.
{"formula": "Ca6HfO8", "space_group": "Fm-3m", "property": "large polarons", "method": {"name": "r²SCAN, by Fröhlich's model and Feynman's solution of it, from the band masses, the Born charges and the vibrations at Γ", "program": "dft", "known_error": "In our tests on six simple semiconductors and halides, the electrons' coupling lay within 20% of the value that follows from measurements in five (listed by Devreese, arXiv:cond-mat/0004497) and was half of it in CuCl (whose measured phonon we took from memory), and holes, edges of d or f bands and compounds of Pb, Bi or Po weren't tested."}, "notes": ["Spin–orbit coupling is left out. Where the edge is made of the p, d or f levels of Hf, it can change a mass severalfold, and the other values change with the mass.", "Masses are in electron masses, at the polar phonons' energy from each band edge, and α is the Fröhlich coupling. The model leaves out short-range forces, which can trap a carrier whatever its α.", "The remaining notes are on the crystal's structure and ground state.", "The gap in r²SCAN is typically 20 to 30% too narrow, by our tests."], "caution": "Some of these results are doubtful; see the notes after them.", "structure": {"cell": {"a": 9.529}, "sites": [["Ca", "24d", 0, 0.25, 0.25], ["Hf", "4a", 0, 0, 0], ["O", "8c", 0.25, 0.25, 0.25], ["O", "24e", 0.2202, 0, 0]], "relaxed_in": "r²SCAN", "starting_structure": "a calculated one from the Materials Project"}, "values": {"electron_frohlich_coupling": 2.59, "electron_polaron_binding_meV": 190, "electron_polaron_mass_m_e": 1.3, "hole_frohlich_coupling": 5.22, "hole_polaron_binding_meV": 401, "hole_polaron_mass_m_e": 18, "mean_longitudinal_polar_phonon_meV": 71}, "ground_state": {"method": "r²SCAN", "program": "dft", "energy_above_hull_meV_per_atom": 12, "magnetic_order": "none"}, "notes_on_the_results": {"notes": ["ε∞ is 3.39 and ε₀ is 12.4, and 1/ε∞ − 1/ε₀, as a mean over directions, is 0.215. The longitudinal polar modes that screen most lie at about 73 meV.", "Electrons, at Γ: the conductivity mass is 0.77, and α uses ⟨√m⟩² = 0.76, over 3 bands. Summed over the polar modes, α is 2.59, and with a mean phonon of 71 meV the length √(ħ/2mω) is 8.4 Å. The polaron is bound by 190 meV, and its mass is 1.3. The bands' mixing, which is left out, would make the polaron heavier.", "Holes, at Γ: the conductivity mass is 3.6, and α uses ⟨√m⟩² = 3.1, over 3 bands. Summed over the polar modes, α is 5.22, and with a mean phonon of 71 meV the length √(ħ/2mω) is 4.2 Å. The polaron is bound by 401 meV, and its mass is 18. The bands' mixing, which is left out, would make the polaron heavier. By direction and band, the masses run from about 0.58 to 8.9 or more, so one mass stands for them only roughly. So heavy a carrier, with so short a length, may really be a small polaron, which this model doesn't describe."]}, "run_times": {"this_property": ["r²SCAN DFPT Γ-point phonons, permittivity and Born charges with their ground state (15 atoms, 4×4×4 k-mesh, 4×4×4 k-mesh for the density and further k-points of its own for the field's response): 23 s on 16 vCPUs (AMD EPYC).", "r²SCAN single point with band energies (15 atoms, 4×4×4 k-mesh, bands at 49 k-points): 13 s on 4 vCPUs (AMD EPYC).", "Together these used 7.0 vCPU-minutes."]}}